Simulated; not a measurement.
{"material": "amorphous SiO₂/largely crystalline HfO₂ with an oxide layer of 75% Zr and 25% Mg", "family": "dipole layers between amorphous silica and largely crystalline hafnia", "design": {"dopant": "Mg", "codopant": "Zr", "share": 75}, "added_cations_1e14_per_cm2": {"Mg": 1.81, "Zr": 5.44}, "method": "Learned potentials made this structure. NEP89 quenched the two films, and PET-MAD relaxed them, and then, with every mass set to 25 u, melted the middle of the stack at 5000 K, held it at 3200 K for 4.5 ps, cooled it to 1400 K in 9 ps and then to 100 K, and relaxed it. r²SCAN at 500 eV (PAW, Γ point, dipole correction) then relaxed it for up to 12 steps, towards 0.12 eV/Å. Atoms tagged 0 stayed where the potentials put them, and those tagged 2 moved as one body. The undoped stacks' and crystalline oxides' values were calculated beforehand in the DFT code, with the same PAW files. A threshold shift is the vacuum step of a blank, which is the same stack with a layer of HfO₂, less this stack's.", "check_against_measurements": "This method missed its check: for six elements, differences between mean shifts were 0.32 V off, where 0.25 was allowed and predicting no change gives 0.44. That supports a large change's direction, and not its size. The other quantities are unchecked. No measured shift was compared for Zr.", "limits": "There is no silicon channel, gate metal or fixed charge, and the layer was put at the interface by hand. The potentials have no explicit long-range electrostatics. PET-MAD's energies favour large dipoles more than r²SCAN's do, so it probably exaggerates differences between layers. The slab's free faces can set its gap. The melt's height is fixed by an assumed volume for each oxide, which the added thickness mostly repeats.", "note": "This is one small glass. Its step scatters from glass to glass by 0.6 to 1.2 V, depending on the layer, so only the mean of many is a prediction. A state's shares are as the DFT code divides it among the atoms, and another division would give other shares.", "zero_of_the_shifts": "The blank only adds HfO₂ to HfO₂, which should shift nothing, yet its vacuum step lies 0.26 ± 0.05 V from that of the stack with no layer, for an unknown cause. So the zero of these shifts is unsure by about that much, and those from the blank were mostly more negative than the measured ones. This layer's mean shift is negative from the blank and positive from the stack with no layer, so the calculation doesn't show which way it moves a threshold.", "threshold_shift_of_all_cells_V": {"mean": -0.092, "standard_error": 0.061, "cells": 128, "mean_from_the_stack_with_no_layer": 0.173}, "r2SCAN": {"vacuum_step_hafnia_less_silica_eV": -0.95, "slab_gap_eV": 3.976, "highest_filled_state_shares": {"Si": 0.0, "O": 0.95, "Hf": 0.05, "Mg": 0.0, "Zr": 0.0}, "lowest_empty_state_shares": {"Si": 0.0, "O": 0.34, "Hf": 0.23, "Mg": 0.01, "Zr": 0.42}, "threshold_shift_V": -0.655, "largest_force_left_eV_per_angstrom": 0.085, "dopants": {"Mg": {"effective_coordination_number": 4.46, "oxygen_bond_angstrom": 2.048, "share_of_its_oxygens_on_Si": 0.4, "share_of_its_oxygens_on_Hf": 0.7}, "Zr": {"effective_coordination_number": 5.0, "oxygen_bond_angstrom": 2.07, "share_of_its_oxygens_on_Si": 0.48, "share_of_its_oxygens_on_Hf": 0.39}}, "Si_O_Si_bridges": 40, "oxygens_on_one_Si": 16, "O_O_bonds": 0}, "structure_from_the_learned_potentials": {"cell_angstrom": [10.5, 10.5, 29.0], "elements": "Si Si O O Si O O Si O Si Si Si O O O O Si Si O O O O Si O O O O O Si O Si O O O O O Si O Si O Si O O O O O O O O O Si O Si Si Si Si O Si O O O O O Si Si O O O O O O Si O Hf O Hf O O O O O O O O O Hf O Hf Hf O O O O O O Hf Hf O Hf Hf O O O O O O Hf Hf O Hf Hf Hf O O Hf O Hf O O Hf O Hf O O Hf Hf O Hf O O O O O O Hf O O O O Hf O Hf O O O Mg O O O O O O O Zr O O Zr O Mg Zr Zr Zr O Zr O O", "tags": "0110000100011010001011010101101001010110101110000001011100011110110101012221211111212112122112121111211222211121222122222222121122211122112211111111111111111111111111", "positions_angstrom": [[4.136, 7.156, 6.323], [10.292, 8.552, 15.538], [7.078, 0.264, 11.14], [8.192, 3.64, 8.642], [0.783, 10.255, 5.975], [3.46, 0.611, 9.007], [5.888, 6.121, 8.542], [4.954, 5.093, 14.014], [10.328, 5.417, 7.92], [1.398, 2.364, 6.469], [1.23, 7.497, 5.894], [4.342, 6.054, 11.471], [8.871, 7.612, 11.965], [1.045, 3.868, 6.045], [2.929, 2.825, 10.243], [9.166, 0.664, 8.84], [3.33, 0.616, 7.4], [4.938, 7.411, 8.939], [3.898, 3.934, 13.641], [4.761, 0.127, 6.861], [6.543, 1.664, 13.171], [1.56, 5.807, 17.764], [5.347, 4.935, 7.52], [3.138, 0.59, 11.691], [4.253, 4.158, 8.429], [8.776, 6.055, 14.192], [7.31, 9.97, 7.076], [1.238, 6.601, 9.953], [9.712, 6.894, 13.211], [4.71, 5.647, 6.204], [8.683, 3.714, 10.168], [0.608, 2.029, 7.85], [0.932, 1.259, 5.34], [1.076, 0.84, 10.119], [3.703, 7.352, 7.882], [4.894, 4.693, 10.852], [5.804, 9.42, 7.144], [5.44, 2.272, 10.479], [8.486, 6.866, 10.512], [8.168, 1.87, 6.695], [10.448, 1.604, 9.258], [9.794, 10.191, 6.572], [0.517, 1.769, 16.144], [4.952, 9.014, 12.621], [2.817, 5.849, 11.89], [0.265, 6.257, 5.451], [1.03, 7.616, 7.524], [5.348, 8.243, 6.076], [2.071, 10.156, 6.994], [5.714, 8.797, 8.648], [7.937, 3.423, 7.068], [10.097, 2.929, 10.131], [8.584, 0.428, 7.318], [2.654, 1.21, 10.297], [4.396, 3.452, 9.95], [1.55, 6.773, 11.54], [6.418, 3.913, 6.891], [10.377, 4.962, 6.358], [2.784, 7.264, 5.466], [4.393, 7.313, 10.453], [1.877, 8.302, 11.966], [7.002, 7.46, 10.477], [7.788, 2.912, 11.232], [0.256, 6.779, 8.689], [6.645, 1.805, 11.525], [0.351, 6.095, 12.399], [2.973, 2.084, 6.77], [9.393, 7.44, 9.294], [0.846, 8.879, 5.124], [8.694, 5.27, 10.625], [8.918, 4.305, 6.113], [10.354, 2.718, 14.935], [3.521, 0.363, 23.812], [10.141, 7.361, 22.348], [6.007, 2.111, 22.048], [6.02, 4.018, 18.494], [6.005, 5.61, 22.056], [4.809, 7.581, 20.048], [7.229, 3.964, 16.73], [7.544, 3.654, 19.78], [7.332, 0.842, 16.204], [2.087, 2.776, 18.8], [0.756, 9.109, 22.056], [6.761, 7.008, 16.264], [0.753, 5.612, 22.062], [8.445, 5.587, 16.121], [6.424, 4.473, 14.237], [2.228, 2.112, 23.44], [9.3, 0.773, 16.97], [8.769, 3.86, 23.817], [8.73, 2.116, 21.853], [9.606, 7.371, 16.433], [9.774, 0.36, 20.295], [3.483, 2.118, 21.856], [1.195, 8.67, 16.407], [10.14, 3.861, 22.345], [8.917, 2.191, 19.817], [7.025, 5.958, 18.935], [8.732, 5.408, 19.769], [0.859, 3.796, 17.557], [6.006, 9.11, 22.053], [9.539, 7.424, 19.821], [10.058, 3.892, 20.245], [3.481, 9.109, 21.86], [3.519, 3.86, 23.815], [8.727, 5.61, 21.86], [2.227, 5.61, 23.445], [3.525, 9.016, 19.613], [4.838, 2.159, 15.548], [8.558, 9.386, 19.611], [2.227, 9.109, 23.444], [3.727, 2.135, 19.66], [8.77, 0.363, 23.807], [8.768, 7.361, 23.818], [7.476, 9.109, 23.441], [6.694, 9.041, 18.615], [10.144, 0.361, 22.34], [6.328, 3.86, 23.866], [3.478, 5.61, 21.858], [7.478, 2.112, 23.437], [3.518, 7.36, 23.813], [4.894, 0.361, 22.342], [6.33, 0.363, 23.866], [1.078, 3.859, 23.872], [0.443, 7.408, 18.15], [7.476, 5.609, 23.443], [10.055, 4.139, 15.739], [5.954, 0.262, 17.652], [1.081, 0.362, 23.866], [1.078, 7.363, 23.876], [6.328, 7.361, 23.869], [3.772, 10.458, 17.958], [2.79, 0.359, 14.651], [9.766, 2.45, 18.058], [4.89, 3.86, 22.341], [8.73, 9.107, 21.858], [5.311, 2.113, 18.262], [9.518, 9.954, 15.372], [0.756, 2.113, 22.053], [4.891, 7.359, 22.342], [4.488, 0.297, 20.261], [5.653, 7.198, 18.14], [9.69, 9.539, 18.003], [4.765, 3.728, 20.173], [2.428, 3.841, 16.211], [8.008, 0.198, 14.297], [5.219, 6.284, 12.839], [5.35, 9.537, 16.049], [9.593, 5.378, 17.956], [4.758, 5.379, 17.88], [7.23, 8.933, 13.783], [3.809, 7.897, 17.544], [4.481, 6.056, 15.207], [3.136, 9.509, 16.243], [1.033, 2.789, 13.854], [8.89, 2.042, 14.641], [2.903, 2.589, 14.741], [1.681, 8.444, 19.293], [3.25, 5.696, 16.73], [5.587, 7.98, 14.784], [3.06, 9.562, 12.96], [6.621, 2.672, 15.05], [7.795, 0.777, 18.732], [6.751, 8.956, 11.816], [3.53, 8.345, 14.637], [0.01, 8.049, 14.03]]}, "structure_after_r2SCAN": {"cell_angstrom": [10.5, 10.5, 29.0], "elements": "Si Si O O Si O O Si O Si Si Si O O O O Si Si O O O O Si O O O O O Si O Si O O O O O Si O Si O Si O O O O O O O O O Si O Si Si Si Si O Si O O O O O Si Si O O O O O O Si O Hf O Hf O O O O O O O O O Hf O Hf Hf O O O O O O Hf Hf O Hf Hf O O O O O O Hf Hf O Hf Hf Hf O O Hf O Hf O O Hf O Hf O O Hf Hf O Hf O O O O O O Hf O O O O Hf O Hf O O O Mg O O O O O O O Zr O O Zr O Mg Zr Zr Zr O Zr O O", "tags": "0110000100011010001011010101101001010110101110000001011100011110110101012221211111212112122112121111211222211121222122222222121122211122112211111111111111111111111111", "positions_angstrom": [[4.136, 7.156, 6.323], [10.061, 8.796, 15.466], [6.942, 0.291, 11.185], [8.192, 3.64, 8.642], [0.783, 10.255, 5.975], [3.46, 0.611, 9.007], [5.888, 6.121, 8.542], [4.844, 5.282, 14.025], [10.328, 5.417, 7.92], [1.398, 2.364, 6.469], [1.23, 7.497, 5.894], [4.252, 6.13, 11.47], [8.797, 7.707, 11.9], [1.045, 3.868, 6.045], [2.864, 2.856, 10.184], [9.166, 0.664, 8.84], [3.33, 0.616, 7.4], [4.938, 7.411, 8.939], [3.834, 4.078, 13.664], [4.761, 0.127, 6.861], [6.436, 1.801, 13.168], [1.293, 6.096, 17.699], [5.347, 4.935, 7.52], [3.144, 0.695, 11.677], [4.253, 4.158, 8.429], [8.625, 6.243, 14.144], [7.31, 9.97, 7.076], [1.21, 6.599, 9.968], [9.603, 7.05, 13.184], [4.71, 5.647, 6.204], [8.67, 3.734, 10.171], [0.608, 2.029, 7.85], [0.932, 1.259, 5.34], [1.061, 0.842, 10.112], [3.703, 7.352, 7.882], [4.75, 4.748, 10.865], [5.804, 9.42, 7.144], [5.389, 2.341, 10.473], [8.427, 6.899, 10.482], [8.168, 1.87, 6.695], [10.436, 1.618, 9.259], [9.794, 10.191, 6.572], [0.342, 1.988, 16.109], [4.773, 9.083, 12.641], [2.743, 5.992, 11.955], [0.265, 6.257, 5.451], [1.03, 7.616, 7.524], [5.348, 8.243, 6.076], [2.071, 10.156, 6.994], [5.714, 8.797, 8.648], [7.937, 3.423, 7.068], [10.085, 2.941, 10.136], [8.584, 0.428, 7.318], [2.634, 1.238, 10.269], [4.332, 3.494, 9.948], [1.463, 6.873, 11.551], [6.418, 3.913, 6.891], [10.377, 4.962, 6.358], [2.784, 7.264, 5.466], [4.344, 7.37, 10.435], [1.746, 8.428, 11.89], [6.932, 7.471, 10.45], [7.764, 2.907, 11.212], [0.256, 6.779, 8.689], [6.569, 1.859, 11.526], [0.275, 6.227, 12.443], [2.973, 2.084, 6.77], [9.37, 7.433, 9.267], [0.846, 8.879, 5.124], [8.651, 5.295, 10.625], [8.918, 4.305, 6.113], [10.184, 2.954, 14.914], [3.219, 0.675, 23.738], [9.839, 7.673, 22.274], [5.705, 2.424, 21.974], [5.755, 4.303, 18.455], [5.703, 5.922, 21.982], [4.534, 7.881, 19.992], [7.007, 4.161, 16.73], [7.282, 3.951, 19.734], [7.107, 1.048, 16.137], [1.818, 3.05, 18.742], [0.454, 9.421, 21.982], [6.536, 7.235, 16.221], [0.452, 5.924, 21.988], [8.194, 5.829, 16.064], [6.322, 4.709, 14.314], [1.926, 2.424, 23.366], [9.077, 1.049, 16.876], [8.468, 4.172, 23.743], [8.428, 2.428, 21.779], [9.35, 7.632, 16.355], [9.505, 0.664, 20.217], [3.181, 2.43, 21.782], [0.942, 8.935, 16.358], [9.839, 4.173, 22.271], [8.656, 2.492, 19.728], [6.739, 6.247, 18.916], [8.459, 5.706, 19.706], [0.614, 4.096, 17.523], [5.704, 9.422, 21.979], [9.273, 7.728, 19.755], [9.793, 4.195, 20.16], [3.18, 9.421, 21.786], [3.217, 4.173, 23.741], [8.426, 5.922, 21.786], [1.925, 5.922, 23.371], [3.252, 9.319, 19.554], [4.672, 2.29, 15.578], [8.284, 9.696, 19.531], [1.925, 9.422, 23.37], [3.456, 2.44, 19.61], [8.468, 0.676, 23.733], [8.466, 7.673, 23.744], [7.174, 9.421, 23.367], [6.411, 9.336, 18.54], [9.842, 0.673, 22.266], [6.026, 4.172, 23.792], [3.176, 5.922, 21.784], [7.176, 2.424, 23.363], [3.216, 7.672, 23.739], [4.592, 0.674, 22.268], [6.029, 0.675, 23.792], [0.776, 4.171, 23.798], [0.171, 7.706, 18.091], [7.174, 5.922, 23.369], [9.879, 4.377, 15.704], [5.685, 0.56, 17.57], [0.779, 0.674, 23.792], [0.776, 7.675, 23.802], [6.026, 7.674, 23.795], [3.532, 10.723, 17.881], [2.582, 0.571, 14.594], [9.508, 2.731, 17.966], [4.588, 4.173, 22.267], [8.428, 9.419, 21.784], [5.05, 2.399, 18.238], [9.31, 10.202, 15.276], [0.454, 2.425, 21.979], [4.589, 7.671, 22.268], [4.195, 0.599, 20.195], [5.384, 7.477, 18.112], [9.427, 9.815, 17.928], [4.474, 4.046, 20.104], [2.217, 4.087, 16.173], [7.774, 0.386, 14.206], [5.169, 6.39, 12.794], [5.114, 9.773, 15.983], [9.307, 5.661, 17.885], [4.508, 5.663, 17.794], [7.066, 9.051, 13.745], [3.55, 8.163, 17.488], [4.28, 6.29, 15.134], [2.886, 9.758, 16.204], [0.871, 3.006, 13.832], [8.707, 2.268, 14.684], [2.72, 2.798, 14.749], [1.417, 8.751, 19.207], [2.995, 5.98, 16.656], [5.365, 8.207, 14.764], [2.874, 9.695, 12.946], [6.444, 2.862, 15.063], [7.527, 1.069, 18.663], [6.573, 8.96, 11.802], [3.276, 8.543, 14.628], [-0.152, 8.258, 13.978]]}, "run_times": ["melt and quench of 2 cells with the learned potential PET-MAD, 64 runs (166 atoms): 2,265 to 5,915 s each on 4 vCPUs (AMD EPYC, Intel Xeon).", "r²SCAN relaxation, 128 runs (166 atoms): 116 to 1,186 s each on 16 vCPUs (AMD EPYC, Intel Xeon).", "HSE06 single point, 4 runs (166 atoms): 663 to 795 s each on 16 vCPUs (AMD EPYC, Intel Xeon)."]}